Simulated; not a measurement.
{"formula": "Sc2CHF", "space_group": "P3m1", "property": "effective masses", "method": {"name": "r²SCAN without spin–orbit coupling or phonons, as the bare bands' conductivity masses, averaged over each edge's carriers at 300 K", "program": "The DFT code and BoltzTraP2 26.3.1", "known_error": "In our tests against HSE06 with spin–orbit coupling, r²SCAN's mean masses were 8% off for the electrons of 12 semiconductors and 13% off for the holes of nine, which were mostly too light."}, "notes": ["A carrier's mass is the harmonic mean over directions.", "The distance to the next band is the least at one k-point, among the states within 0.1 eV of the edge.", "The remaining notes are on the crystal's structure and ground state.", "The gap in r²SCAN is typically 20 to 30% too narrow, by our tests."], "values": {"electron_mass_mₑ": 1.0, "electron_masses_by_direction_mₑ": {"in the ab plane": 0.7, "along c": 12}, "electron_density_of_states_mass_mₑ": 3.9, "effective_density_of_conduction_states_at_300_K_per_cm3": 1.9e+20, "conduction_bottom_at": "L", "distance_to_the_next_conduction_band_eV": 2.39, "hole_mass_mₑ": 1.9, "hole_masses_by_direction_mₑ": {"in the ab plane": 1.7, "along c": 2.3}, "hole_density_of_states_mass_mₑ": 2.0, "effective_density_of_valence_states_at_300_K_per_cm3": 7.1e+19, "valence_top_at": "A", "distance_to_the_next_valence_band_eV": 0.05}, "structure": {"cell": {"a": 3.345, "c": 5.93}, "sites": [["Sc", "1a", 0, 0, 0], ["Sc", "1b", "1/3", "2/3", 0.4206], ["C", "1c", "2/3", "1/3", 0.2035], ["H", "1a", 0, 0, 0.5545], ["F", "1b", "1/3", "2/3", 0.8056]], "relaxed_in": "r²SCAN", "starting_structure": "a calculated one from the Open Quantum Materials Database"}, "ground_state": {"method": "r²SCAN", "program": "dft", "energy_above_hull_meV_per_atom": 25, "magnetic_order": "none"}, "run_times": {"this_property": ["r²SCAN single point with band energies, 5 runs (5 atoms, 196 k-points): from 7 s (bands at 256 k-points) to 10 s (bands at 276 k-points) on 4 vCPUs (Intel Xeon), summing to 43 s.", "BoltzTraP2, band interpolation and Boltzmann transport (5 atoms, 4 bands, 599 irreducible k-points): 12 s on 4 vCPUs (Intel Xeon).", "Together these used 3.7 vCPU-minutes."]}}